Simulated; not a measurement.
{"material": "amorphous Hf₆₇Mg₃₃ oxide", "nominal_atomic_percent": {"Hf": 25.09, "Mg": 12.36, "O": 62.55}, "how_its_cells_were_made": "The learned potential PET-MAD-S 1.6 cooled 6 melts of about 100 atoms (starting temperature 4100 to 4500 K) at 93 to 290 K/ps, with its pressure corrected to DFT's, to 45% of their starting temperature, and then to 300 K in a few ps. VASP, in r²SCAN+rVV10 without spin, then relaxed each glass's atoms and volume at 0 K. Springs kept the hot anions from pairing. So fast a quench leaves more disorder than a real glass has, and the composition may really crystallise or unmix.", "cell": "Number 3 of 6. One cell's values scatter about the glass's.", "atoms_in_the_cell": {"Hf": 25, "Mg": 12, "O": 62}, "structure": {"method": "A learned potential's quench, last relaxed in r²SCAN+rVV10 by our DFT code.", "cubic_cell_side_angstrom": 10.502, "positions_angstrom": {"Hf": [[6.46, 2.9, 9.93], [6.5, 5.5, 7.69], [4.16, 1.31, 6.85], [1.39, 9.81, 7.84], [6.4, 5.3, 1.57], [3.34, 4.02, 9.45], [3.34, 4.39, 6.09], [6.6, 0.68, 3.87], [1.06, 1.89, 4.07], [3.0, 9.53, 4.77], [8.21, 6.2, 4.25], [8.58, 3.24, 5.82], [9.49, 7.79, 7.58], [3.51, 7.24, 7.26], [4.83, 6.65, 4.29], [9.69, 4.79, 9.21], [6.26, 8.98, 6.28], [4.26, 0.1, 9.71], [1.3, 7.17, 10.04], [3.82, 1.56, 1.87], [0.94, 2.53, 7.32], [0.89, 2.58, 0.67], [9.78, 9.16, 4.42], [3.17, 4.87, 2.1], [7.0, 10.33, 0.91]], "Mg": [[10.19, 4.79, 2.44], [9.09, 0.45, 6.67], [9.57, 10.46, 9.84], [5.71, 3.57, 4.29], [1.33, 10.05, 1.87], [8.49, 2.62, 2.31], [1.74, 7.41, 2.93], [6.88, 0.62, 8.18], [8.73, 7.31, 1.17], [0.46, 5.52, 5.86], [4.51, 8.58, 1.63], [6.9, 8.02, 9.41]], "O": [[3.57, 8.16, 3.35], [4.95, 5.7, 6.21], [5.42, 1.24, 0.55], [2.96, 2.95, 7.61], [8.34, 9.05, 0.21], [1.59, 3.51, 5.45], [2.9, 2.23, 0.0], [8.12, 6.58, 8.36], [7.83, 10.03, 5.14], [6.68, 7.5, 4.93], [4.81, 2.92, 5.88], [5.66, 7.42, 7.86], [4.64, 6.42, 2.07], [5.87, 9.77, 2.57], [10.04, 6.34, 0.04], [7.54, 2.61, 4.18], [2.72, 8.25, 8.93], [5.17, 2.02, 3.22], [10.03, 4.01, 7.2], [2.27, 0.83, 5.94], [3.04, 5.42, 7.99], [5.06, 0.09, 5.26], [10.5, 0.92, 8.16], [5.19, 10.09, 7.72], [1.22, 8.73, 4.14], [9.62, 4.73, 4.51], [7.47, 4.92, 6.05], [1.0, 3.51, 9.21], [0.1, 8.82, 9.07], [5.2, 1.77, 8.66], [7.95, 0.78, 2.34], [7.72, 1.81, 6.92], [8.4, 5.58, 2.28], [4.44, 8.2, 5.65], [9.77, 3.76, 0.49], [2.58, 0.57, 3.3], [7.8, 4.06, 8.9], [9.0, 7.87, 3.14], [2.44, 5.46, 0.14], [10.46, 0.28, 3.5], [10.28, 9.44, 6.45], [3.32, 10.21, 0.99], [2.8, 0.54, 8.42], [7.82, 9.3, 7.75], [3.93, 4.72, 4.0], [2.31, 8.74, 6.5], [5.3, 4.38, 8.9], [2.35, 2.96, 2.34], [2.43, 6.24, 5.67], [0.38, 0.74, 0.59], [9.52, 7.14, 5.67], [10.43, 2.81, 2.67], [1.36, 8.2, 1.2], [7.11, 3.45, 1.19], [1.43, 5.59, 2.67], [7.73, 1.12, 9.87], [5.54, 9.15, 10.37], [10.17, 1.86, 5.65], [6.92, 6.67, 0.35], [4.63, 3.99, 0.84], [0.36, 6.37, 8.09], [6.37, 5.34, 3.65]]}}, "density": {"method": "The volume that VASP's r²SCAN+rVV10 gave after the learned potential's quench.", "known_error": "It was 4% from the measured density (root mean square) in 45 oxide glasses and dense films.", "g_per_cm3": 8.24}, "thermal_conductivity": {"method": "Calculated by the harmonic theory of Allen and Feldman, in r²SCAN+rVV10 without spin, by our plane-wave PAW DFT code. That relaxed the cell's atoms again at its volume, to 0.003 eV/Å, and found its force constants by perturbation theory, at 500 eV and Γ. They were interpolated to 4×4×4 wavevectors, with the long-ranged forces of the Born charges. A mode's diffusivity sums its couplings to the others by the heat flux, and we gave that sum's delta function a Gaussian's standard deviation of 1.2 meV, which is four spacings of the lower half of the modes. The modes have Bose–Einstein statistics, and the structure is frozen at every temperature. Anharmonicity, the long free paths of sound waves, any electrons' heat and a film's interfaces are left out.", "known_error": "It usually reads low, and it failed its check on films. For about 55 bulk oxide glasses at room temperature, it gave a median 0.8 of the measured value, and 0.65 to 1.1 for eight in ten. About a quarter of those were measured as diffusivities, which we multiplied by our own heat capacities. For 19 oxide and nitride films the median was 0.8 too, but that range was 0.5 to 1.6, and it predicted the changes between one laboratory's films no better than assuming none. In–Zn and In–Ga–Zn oxides read 0.45 to 0.75, and no oxide of Hf or Zr could be checked. Other temperatures are nearly unchecked, and the cold values can be much lower still, as Si₃N₄'s was at 100 K.", "at_300_k_w_per_m_k": 0.867, "along_x_y_and_z_at_300_k_w_per_m_k": [0.83, 0.893, 0.879], "by_temperature_w_per_m_k": {"100 K": 0.399, "150 K": 0.569, "200 K": 0.701, "250 K": 0.798, "300 K": 0.867, "400 K": 0.954, "500 K": 1.0, "600 K": 1.03}}, "dielectric_response": {"method": "Perturbation theory in r²SCAN+rVV10 by our DFT code, on a shifted 2×2×2 mesh, with the ions' part from the harmonic modes at Γ. One soft mode can dominate that part in a cell.", "known_error": "These weren't themselves checked against measurements. In 356 oxide cells both constants were a median 2% above those of a method in VASP, whose static constant erred by about 25% against measured oxides. That one was 1.6 to 1.8 times too high for five of nine films with much La or Zr, and only 0.4 to 0.6 of the four highest measured constants, those of Nb₂O₅, SrTa₂O₆, LaLuO₃ and a bismuth borate.", "electronic_dielectric_constant": 4.06, "static_dielectric_constant": 17.5, "mean_born_charges_e": {"Hf": 4.75, "Mg": 2.19, "O": -2.34}}, "notes_on_the_results": {"remarks": ["2 of the 6 melts showed Bragg peaks at first, and ended amorphous only when cooled again, faster."]}, "run_times": ["r²SCAN+rVV10 relaxation, perturbation theory with a field and Allen–Feldman sums in our DFT code (99 atoms): 711 s on 16 vCPUs (AMD EPYC)."]}